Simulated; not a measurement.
{"property": "core-level binding energies and their shifts (XPS)", "surface": "hydroxylated hexagonal La₂O₃(0001), with 10.0 OH per nm²", "species": "H2S (hydrogen sulfide), after a reaction on the surface. It is split into SH (bonded to the surface's La) and H (bonded to the surface's O). Within the adsorbate 1 S–H bond opened. Within the slab 9 La–O bonds opened and 6 La–O bonds formed.", "structure_from": "r²SCAN+rVV10 in our DFT code relaxed it, after a search with a learned potential. That search was for the whole adsorbate and met this product on the way, so other products may lie lower, and the barrier to it wasn't calculated. In that functional it lies at -1.32 eV from the clean slab and the free adsorbate.", "series": ["Core levels of the products of the adsorption of the hydrides of Si, P, S and Cl on hydroxylated hexagonal La₂O₃(0001), with 10.0 OH per nm², changing the element", "Core levels of the products of the adsorption of H2S on hydroxylated crystalline oxides, changing the oxide", "Core levels of the products of the adsorption of H2S on hexagonal La₂O₃(0001), changing how the surface is ended"], "slab": "The slab was cut from the bulk crystal, with 2 layers of five planes, of which the lowest is held. Water was split on it, at places that were sought with the learned potential PET-MAD and ranked in r²SCAN+rVV10. Its top layer is an oxyhydroxide, with one OH in twelve buried. Its back is bare and relaxed. Here its cell has 60 O, 36 La, 14 H and S in all, on 1.20 nm², which makes 0.83 of the added species per nm². The ending has many forms. This is the lowest that a search found in this cell, and an adsorbate may bring about a lower one. The clean face is metastable, as a rearranged form of a slab of 108 atoms lies about 0.2 eV lower in r²SCAN+rVV10.", "definition": "A binding energy is the energy that takes one electron out of that atom's core shell, with the other electrons relaxed and the nuclei held, as in the main line of an X-ray photoelectron spectrum (XPS). It counts from the clean face's vacuum level, with the substrate's own lines held where they are on the clean face, as spectra are aligned in practice. A measured spectrum counts from the sample's Fermi level, and so lies several eV lower, so it's the distances between the lines here, the substrate's included, that compare with one. A shift is this line less the other, so that a positive one is a higher binding energy. Its initial-state part is the change in the depth of the shell's Kohn–Sham level without a hole, and its final-state part is the rest, which is negative where the hole is better screened. Satellites, multiplets and vibrations are left out.", "method": "Plane-wave PAW DFT in VASP 6.6.1, in r²SCAN, HSE06 and PBEsol, all on that one structure, with a cutoff of 450 eV, real-space projectors, Gaussian smearing of 0.05 eV, the Γ point, and the Coulomb kernel cut off across the vacuum. The PAW files are O, La, H and S_GW. Each energy is the difference of two self-consistent total energies, with and without the hole (ΔSCF). The hole is spherical and has no spin, and the rest of the core is frozen. The runs have no spin. The electron leaves the slab. Our own classical correction turns the thin slab, with a hole in every cell, into a thick solid with one hole. It treats the hole as a charge in a layered dielectric (after Komsa and Pasquarello, Phys. Rev. Lett. 110, 095505, 2013), whose permittivity is the slab's own answer to a field in r²SCAN. With a hole the bands' fillings are held, with few or no empty bands, so VASP's warnings of too few bands and of their order are expected. The energy is minimised until a step gains under 3 meV, or for at most 16 steps (twice, if those still gain over 30), in PBEsol from the ground state's orbitals, and then in each other functional from the last one's. That aims at the state which grows out of the ground state, though where the hole pulls an empty level down, electrons can drift into it. Charges are Bader's, from critic2, and count the hole's own. They're only a rough guide to a shift, since a hole makes its atom's basin swell, and the border between two atoms of one element moves easily. So a species' gain of Bader electrons overstates what the hole draws from the slab, most of all where its atom is bonded to the surface. A bond here is a distance within about 0.4 Å of the sum of two covalent radii.", "scale": "The calculation gives only differences, so each functional is made to match one measured line of each element, which no shift depends on: S 2p3/2 at 170.2 eV in H2S gas (as given by Jolly, 1980); O 1s at 539.9 eV in H2O gas (as given by Ozaki et al., 2016).", "known_errors": "Our lab check was on OH, water and small molecules on oxides, half of them on TiO₂. r²SCAN missed 14 measured shifts between two lines of one element in one sample by 0.30 eV on average, or 11% of their mean size (HSE06 by 0.31 eV and PBEsol by 0.29 eV), and by 1.1 at most, and had the right sign in 14 of the 14 of 0.2 eV or more. It missed 4 distances between lines of unlike elements by 0.34 eV on average, or 0.16% (HSE06 by 0.26 eV and PBEsol by 0.53 eV), and by 0.5 at most. That met our own marks. It had no case like this one, with such a species on this sort of substrate, so these values' errors may be larger. On the molecules by which we chose the PAW files, r²SCAN's shifts differed on average from those of all-electron PySCF, whose whole core relaxes, by 0.29 eV for S (6%; 6 molecules; 0.05 eV in the final-state part alone) and 0.03 eV for O (2%; 8 molecules; 0.05 eV in the final-state part alone). In tests on a few insulators and semiconductors, a line moved by 0.03 eV on average and 0.16 at most with the holes twice as far apart, at the same coverage (21 holes, in PBEsol); by 0.03 eV on average and 0.10 at most with a thicker slab (9 holes, in PBEsol); by 0.01 eV on average and 0.08 at most with a finer k-mesh (15 holes, in PBEsol); by 0.03 eV on average and 0.13 at most with a cutoff of 600 eV and exact projectors (9 holes, in r²SCAN). Between our thin slabs of one compound, the distance of the substrate's own lines from each other varies by up to about 0.4 eV (0.7 in SrTiO₃). No shift of a surface species from a free molecule was checked against measurements, and such a one also has the error of the face's vacuum level. The lines are for this coverage, and include the field of the species in the other cells. In three PBEsol tests outside metals, a quarter of the coverage moved a line by 0.14 to 0.37 eV, or 14 to 27% of the species' change to the vacuum level. A line also depends on its structure: bonds 0.02 Å shorter moved one molecule's Hf 4f by 0.22 eV.", "not_calculated": "La's line, which charge transfer splits in two.", "substrate": {"about": "Its own lines are of a hole on one atom near the clean slab's middle, which is only 6 Å under its outermost atoms, moved by their initial-state shifts to the mean of that element's atoms there.", "doubt": "The energy of the hole in O was slow to settle, so such a line, and the shifts from it, are less sure.", "binding_energy_eV": {"O 1s": {"r²SCAN": 532.08, "HSE06": 532.0, "PBEsol": 532.34}}, "standard_deviation_of_those_atoms'_levels_in_r²SCAN_eV": {"O": 0.11}, "electronic_permittivity_in_the_slab's_middle_in_r²SCAN": 4.2, "change_of_the_vacuum_level_from_the_clean_face's_in_r²SCAN_eV": 1.34}, "lines": [{"line": "S 2p3/2", "atom": "S1", "which_is": "S in SH, bonded to H, and to La of the surface", "atoms_like_it_with_itself": 1, "bond_lengths_ang": {"H": [1.34], "surface La": [3.17]}, "hydrogen_bonds": ["accepted from O, 2.41 Å from the H", "accepted from O, 2.58 Å from the H", "accepted from O, 2.51 Å from the H", "accepted from O, 2.35 Å from the H", "accepted from O, 2.37 Å from the H"], "height_over_the_clean_face's_outermost_heavy_atom_ang": 1.4, "doubt": "Its energy was slow to settle, as La₂O₃'s is without a hole too, and so is a little less sure.", "binding_energy_eV": {"r²SCAN": 164.79, "HSE06": 164.75, "PBEsol": 164.97}, "shifts": [{"from": "free H2S's S bonded to 2 H", "eV": {"r²SCAN": -5.41, "HSE06": -5.45, "PBEsol": -5.23}, "initial-state_part_in_r²SCAN_eV": -3.1, "final-state_part_in_r²SCAN_eV": -2.31}], "in_r²SCAN": {"bader_charge_without_and_with_the_hole_e": [-0.59, -0.32], "species'_gain_of_bader_electrons_with_the_hole": 0.23, "correction_for_the_hole's_images_already_included_eV": 3.24}}, {"line": "O 1s", "atom": "O2", "which_is": "surface O bonded to H and 2 La", "atoms_like_it_with_itself": 2, "bond_lengths_ang": {"H": [0.97], "La": [2.39, 2.43]}, "hydrogen_bonds": ["donated to S, 2.41 Å from the H"], "height_over_the_clean_face's_outermost_heavy_atom_ang": -0.1, "doubt": "Its energy was slow to settle, as La₂O₃'s is without a hole too, and so is a little less sure.", "binding_energy_eV": {"r²SCAN": 533.59, "HSE06": 533.52, "PBEsol": 533.67}, "shifts": [{"from": "the substrate's own line", "eV": {"r²SCAN": 1.51, "HSE06": 1.51, "PBEsol": 1.33}, "initial-state_part_in_r²SCAN_eV": 0.39, "final-state_part_in_r²SCAN_eV": 1.12}], "in_r²SCAN": {"bader_charge_without_and_with_the_hole_e": [-1.35, -0.87], "range_of_the_like_atoms'_initial-state_shifts_from_this_one_eV": [0.0, 0.12], "correction_for_the_hole's_images_already_included_eV": 3.0}}, {"line": "O 1s", "atom": "O3", "which_is": "surface O bonded to 5 La", "atoms_like_it_with_itself": 2, "bond_lengths_ang": {"La": [2.38, 2.54, 2.58, 2.74, 3.04]}, "height_over_the_clean_face's_outermost_heavy_atom_ang": -3.3, "doubt": "Its energy was slow to settle, as La₂O₃'s is without a hole too, and so is a little less sure.", "binding_energy_eV": {"r²SCAN": 531.87, "HSE06": 531.79, "PBEsol": 532.11}, "shifts": [{"from": "the substrate's own line", "eV": {"r²SCAN": -0.21, "HSE06": -0.22, "PBEsol": -0.23}, "initial-state_part_in_r²SCAN_eV": -0.1, "final-state_part_in_r²SCAN_eV": -0.11}], "in_r²SCAN": {"bader_charge_without_and_with_the_hole_e": [-1.4, -0.86], "correction_for_the_hole's_images_already_included_eV": 2.76}}, {"line": "O 1s", "atom": "O4", "which_is": "surface O bonded to H and 3 La", "atoms_like_it_with_itself": 1, "bond_lengths_ang": {"H": [0.98], "La": [2.42, 2.53, 2.55]}, "hydrogen_bonds": ["donated to S, 2.35 Å from the H"], "height_over_the_clean_face's_outermost_heavy_atom_ang": -0.7, "doubt": "Its energy was slow to settle, as La₂O₃'s is without a hole too, and so is a little less sure.", "binding_energy_eV": {"r²SCAN": 534.11, "HSE06": 534.08, "PBEsol": 534.18}, "shifts": [{"from": "the substrate's own line", "eV": {"r²SCAN": 2.03, "HSE06": 2.08, "PBEsol": 1.85}, "initial-state_part_in_r²SCAN_eV": 0.9, "final-state_part_in_r²SCAN_eV": 1.13}], "in_r²SCAN": {"bader_charge_without_and_with_the_hole_e": [-1.4, -0.95], "correction_for_the_hole's_images_already_included_eV": 2.94}}], "agreement_of_the_functionals": {"shifts_whose_sign_they_agree_on": 4, "shifts_whose_sign_they_disagree_on": 0, "their_mean_span": "0.16 eV, or 7% of the shifts' mean size"}, "clean_face's_top_atoms'_binding_energies_in_r²SCAN_eV": ["O bonded to H and 2 La, 0.0 Å deep: 534.17", "O bonded to H and 3 La, 0.3 Å deep: 534.66", "O bonded to 4 La, 2.4 Å deep: 532.16", "O bonded to 6 La, 3.3 Å deep: 531.82", "O bonded to 5 La, 3.2 Å deep: 531.90"], "structure": {"about": "In Å, with z along the outward normal. The atoms with lines are numbered, and the rest of the species and the slab's nearest atoms follow.", "cell_ang": [[11.786, 0.0, 0.0], [-5.893, 10.207, 0.0], [0.0, 0.0, 24.0]], "atoms": ["S1 0.00 0.00 0.00", "O2 0.01 2.99 -1.49", "O3 0.06 1.90 -4.66", "O4 -2.13 1.02 -2.13", "H 0.78 0.76 0.79", "H 0.02 2.26 -0.85", "H -1.80 0.89 -1.23", "H 1.85 -1.17 -0.91", "La -0.02 0.06 -3.16", "La 1.57 3.43 -3.24", "La -3.98 -0.04 -3.29", "La -2.06 3.52 -2.65", "H 1.87 1.05 -1.44", "H -0.29 -2.10 -1.34", "La 1.85 1.05 -6.26", "H 1.53 5.01 -0.90", "La -2.03 1.11 -6.24", "O 2.14 1.22 -2.36", "O -0.42 4.67 -3.89", "H -4.13 2.53 -0.64", "O 1.81 5.34 -1.76", "O -0.11 0.00 -6.99", "La -0.04 4.50 -6.23", "O -4.11 3.21 -1.32", "O -2.07 -0.83 -4.68", "O 1.93 3.41 -6.73", "O -0.39 -2.17 -2.30", "O 1.57 -0.98 -4.64", "O 2.45 -1.57 -1.57"]}, "run_times": ["the ground state of a slab in VASP, in PBEsol and then r²SCAN and then HSE06, with its answer to a field (111 atoms): 4,126 s on 16 vCPUs (AMD EPYC).", "a core hole of a slab in VASP, in PBEsol and then r²SCAN and then HSE06, 4 runs (111 atoms): 1,593 to 2,197 s each on 16 vCPUs (AMD EPYC, Intel Xeon)."]}